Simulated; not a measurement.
{"formula": "Fe3Co", "space_group": "I4/mmm", "property": "magnetic moments under pressure", "method": {"name": "r²SCAN, from cells of slightly less and more volume with the shape and atoms relaxed, at 0 K", "program": "dft", "known_error": "In our tests of r²SCAN on three strongly magnetic metals, the net moment's fall with pressure was within 12% of the measured one in two of them, but three times too small in YFe₂, and in 29 crystals whose d ln m/d ln V was 1 or more, another meta-GGA found no magnetic order in half, and typically differed by a factor of two in the rest."}, "notes": ["The remaining notes are on the crystal's structure and ground state.", "r²SCAN puts the magnetic metals Cr, Fe and Co too low in energy beside many of their compounds, so one that has been made can seem unstable, most of all where that element is among its competing phases.", "r²SCAN can give a metal moments that are too large, or that the real one lacks, and can choose the wrong order."], "caution": "The crystal's structure or ground state is in some doubt; see the notes after the results.", "structure": {"cell": {"a": 4.018, "c": 11.35}, "sites": [["Fe", "4c", 0, 0.5, 0], ["Fe", "4d", 0, 0.5, 0.25], ["Fe", "4e", 0, 0, 0.1237], ["Co", "4e", 0, 0, 0.3742]], "relaxed_in": "r²SCAN", "starting_structure": "a calculated one from the Alexandria database"}, "values": {"log_moment_slope_with_log_volume": 0.41, "hydrostatic_bulk_modulus_GPa": 200}, "ground_state": {"method": "r²SCAN", "program": "dft", "energy_above_hull_meV_per_atom": 11, "magnetic_order": "ferromagnetic"}, "notes_on_the_results": {"notes": ["With 2% less and more volume (steps of 0.02 in ln V), and the shape and atoms relaxed, in the same magnetic order, the pressure changes by +4.24 and −3.76 GPa, which is a bulk modulus of 200 GPa. Each 1% of volume changes a by 0.34% and c by 0.33%.", "The integral of the spin density's size, which is 2.76 μB per atom, changes by −0.77% when squeezed and by +0.86% when stretched, so d ln m/d ln V is 0.41. The net moment changes by −0.042 and +0.056 μB per formula unit.", "The remaining notes are on the crystal's structure and ground state.", "Another structure of this formula, one from the Materials Project in space group P4/mmm, lies 6 meV per atom below the crystal."]}, "run_times": {"this_property": ["r²SCAN relaxation in a fixed cell, 5 runs (8 atoms, 864 k-points, spin-polarised): from 11 s (1 step) to 20 s (4 steps) on 16 vCPUs (AMD EPYC), summing to 76 s."]}}